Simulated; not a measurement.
{"series": "Ions by the loss of Cl from TaH2Clₙ, in the gas", "what_changes": "the number of Cl ligands, n", "about": "These values are gathered from the members' own records, and the series may have further members that aren't given here. A pair of members is compared in the methods that have both. The methods disagree on it if two put it in opposite orders, each by more than any stated margin, and it's otherwise too close to tell if one is within that margin. Signs are counted likewise. A percentage is null where the mean size is within the margin. Agreement between methods doesn't show that they're right.", "quantities": [{"quantity": "the threshold at 0 K of dissociative attachment, with the electron on what is lost, in eV", "methods_and_checks": ["A threshold is the least energy that an electron has to bring for the parts at rest, with no barrier or resonance calculated, and a negative one means that the step gives out energy. Single points in PySCF, in a triple-zeta basis with diffuse functions (quadruple zeta for CCSD(T)), on ωB97X-D3(BJ) structures, with a shared spin–orbit shift and, unless the value is vertical, zero-point energy. A member may never have been made. Each ion has the lowest form that any start reached. Other isomers weren't searched for, and may lie lower. Thresholds of attachment aren't checked against measurements."], "members": [{"member": "e⁻ + TaH2Cl → TaH2 + Cl⁻", "note": "The doublet of TaH2 lies too close to its quartet to be sure of its spin.", "ωB97M-V": 1.68, "PBE0-D3(BJ)": 1.67, "r²SCAN-D4": 1.7, "B2GP-PLYP-D3(BJ)": 1.8, "CCSD(T)": 1.73}, {"member": "e⁻ + TaH2Cl2 → TaH2Cl + Cl⁻", "ωB97M-V": 1.45, "PBE0-D3(BJ)": 1.47, "r²SCAN-D4": 1.51, "B2GP-PLYP-D3(BJ)": 1.58, "CCSD(T)": 1.49}, {"member": "e⁻ + TaH2Cl3 → TaH2Cl2 + Cl⁻", "ωB97M-V": 0.49, "PBE0-D3(BJ)": 0.68, "r²SCAN-D4": 0.76, "B2GP-PLYP-D3(BJ)": 0.72, "CCSD(T)": 0.62}], "agreement": {"margin": 0.05, "all methods": {"on_each_member's_sign": {"agree": 3, "disagree": 0}, "on_each_pair's_order": {"agree": 3, "disagree": 0}}, "PBE0-D3(BJ) against ωB97M-V": {"on_each_member's_sign": {"agree": 3, "disagree": 0}, "on_each_pair's_order": {"agree": 3, "disagree": 0}, "mean_difference": 0.0667, "mean_absolute_difference_as_percent_of_the_mean_size": 6.1, "mean_absolute_difference_in_changes_between_members_as_percent_of_their_mean_size": 16.8}, "r²SCAN-D4 against ωB97M-V": {"on_each_member's_sign": {"agree": 3, "disagree": 0}, "on_each_pair's_order": {"agree": 3, "disagree": 0}, "mean_difference": 0.117, "mean_absolute_difference_as_percent_of_the_mean_size": 9.7, "mean_absolute_difference_in_changes_between_members_as_percent_of_their_mean_size": 21.0}, "B2GP-PLYP-D3(BJ) against ωB97M-V": {"on_each_member's_sign": {"agree": 3, "disagree": 0}, "on_each_pair's_order": {"agree": 3, "disagree": 0}, "mean_difference": 0.16, "mean_absolute_difference_as_percent_of_the_mean_size": 13.3, "mean_absolute_difference_in_changes_between_members_as_percent_of_their_mean_size": 9.2}, "CCSD(T) against ωB97M-V": {"on_each_member's_sign": {"agree": 3, "disagree": 0}, "on_each_pair's_order": {"agree": 3, "disagree": 0}, "mean_difference": 0.0733, "mean_absolute_difference_as_percent_of_the_mean_size": 6.1, "mean_absolute_difference_in_changes_between_members_as_percent_of_their_mean_size": 7.6}}}, {"quantity": "the threshold at 0 K of dissociative ionisation, in eV", "methods_and_checks": ["A threshold is the least energy that an electron has to bring for the parts at rest, with no barrier or resonance calculated, and a negative one means that the step gives out energy. Single points in PySCF, in a triple-zeta basis with diffuse functions (quadruple zeta for CCSD(T)), on ωB97X-D3(BJ) structures, with a shared spin–orbit shift and, unless the value is vertical, zero-point energy. A member may never have been made. Each ion has the lowest form that any start reached. Other isomers weren't searched for, and may lie lower. The check that follows covers only the members that are marked as within it. On 16 measured thresholds of dissociative ionisation (of halomethanes, three hydrides and three carbonyls), ωB97M-V is off by a mean of 0.25 eV (2.1%), which passes the limit of 3% that was set beforehand, as do its trends."], "members": [{"member": "e⁻ + TaH2Cl → TaH2⁺ + Cl + 2 e⁻", "ωB97M-V": 12.61, "PBE0-D3(BJ)": 12.65, "r²SCAN-D4": 12.75, "B2GP-PLYP-D3(BJ)": 12.6, "CCSD(T)": 12.6}, {"member": "e⁻ + TaH2Cl2 → TaH2Cl⁺ + Cl + 2 e⁻", "ωB97M-V": 12.79, "PBE0-D3(BJ)": 12.75, "r²SCAN-D4": 12.82, "B2GP-PLYP-D3(BJ)": 12.78, "CCSD(T)": 12.78}, {"member": "e⁻ + TaH2Cl3 → TaH2Cl2⁺ + Cl + 2 e⁻", "ωB97M-V": 11.85, "PBE0-D3(BJ)": 11.9, "r²SCAN-D4": 11.98, "B2GP-PLYP-D3(BJ)": 11.88, "CCSD(T)": 11.86}], "agreement": {"margin": 0.05, "all methods": {"on_each_member's_sign": {"agree": 3, "disagree": 0}, "on_each_pair's_order": {"agree": 3, "disagree": 0}}, "PBE0-D3(BJ) against ωB97M-V": {"on_each_member's_sign": {"agree": 3, "disagree": 0}, "on_each_pair's_order": {"agree": 3, "disagree": 0}, "mean_difference": 0.0167, "mean_absolute_difference_as_percent_of_the_mean_size": 0.3, "mean_absolute_difference_in_changes_between_members_as_percent_of_their_mean_size": 9.6}, "r²SCAN-D4 against ωB97M-V": {"on_each_member's_sign": {"agree": 3, "disagree": 0}, "on_each_pair's_order": {"agree": 3, "disagree": 0}, "mean_difference": 0.1, "mean_absolute_difference_as_percent_of_the_mean_size": 0.8, "mean_absolute_difference_in_changes_between_members_as_percent_of_their_mean_size": 11.7}, "B2GP-PLYP-D3(BJ) against ωB97M-V": {"on_each_member's_sign": {"agree": 3, "disagree": 0}, "on_each_pair's_order": {"agree": 3, "disagree": 0}, "mean_difference": 0.00333, "mean_absolute_difference_as_percent_of_the_mean_size": 0.1, "mean_absolute_difference_in_changes_between_members_as_percent_of_their_mean_size": 4.3}, "CCSD(T) against ωB97M-V": {"on_each_member's_sign": {"agree": 3, "disagree": 0}, "on_each_pair's_order": {"agree": 3, "disagree": 0}, "mean_difference": -0.00333, "mean_absolute_difference_as_percent_of_the_mean_size": 0.1, "mean_absolute_difference_in_changes_between_members_as_percent_of_their_mean_size": 2.1}}}, {"quantity": "the threshold at 0 K of dissociative attachment, with the electron on what remains, in eV", "methods_and_checks": ["A threshold is the least energy that an electron has to bring for the parts at rest, with no barrier or resonance calculated, and a negative one means that the step gives out energy. Single points in PySCF, in a triple-zeta basis with diffuse functions (quadruple zeta for CCSD(T)), on ωB97X-D3(BJ) structures, with a shared spin–orbit shift and, unless the value is vertical, zero-point energy. A member may never have been made. Each ion has the lowest form that any start reached. Other isomers weren't searched for, and may lie lower. Thresholds of attachment aren't checked against measurements."], "members": [{"member": "e⁻ + TaH2Cl → TaH2⁻ + Cl", "note": "The methods disagree on the spin of TaH2⁻: the quintet is lower in PBE0-D3(BJ) and r²SCAN-D4, by up to 0.20 eV. The relaxed TaH2⁻ is taken as the triplet in every method. In the reference determinant of B2GP-PLYP-D3(BJ), TaH2⁻ is a mixture of spins (⟨S²⟩ is 2.36, against 2.00 for a pure triplet), which makes B2GP-PLYP-D3(BJ) less sure.", "ωB97M-V": 4.36, "PBE0-D3(BJ)": 4.39, "r²SCAN-D4": 4.5, "B2GP-PLYP-D3(BJ)": 4.49, "CCSD(T)": 4.19}, {"member": "e⁻ + TaH2Cl2 → TaH2Cl⁻ + Cl", "note": "The doublet of TaH2Cl⁻ lies too close to its quartet to be sure of its spin.", "ωB97M-V": 4.0, "PBE0-D3(BJ)": 3.89, "r²SCAN-D4": 3.99, "B2GP-PLYP-D3(BJ)": 4.13, "CCSD(T)": 3.97}, {"member": "e⁻ + TaH2Cl3 → TaH2Cl2⁻ + Cl", "ωB97M-V": 2.64, "PBE0-D3(BJ)": 2.81, "r²SCAN-D4": 2.97, "B2GP-PLYP-D3(BJ)": 2.94, "CCSD(T)": 2.78}], "agreement": {"margin": 0.05, "all methods": {"on_each_member's_sign": {"agree": 3, "disagree": 0}, "on_each_pair's_order": {"agree": 3, "disagree": 0}}, "PBE0-D3(BJ) against ωB97M-V": {"on_each_member's_sign": {"agree": 3, "disagree": 0}, "on_each_pair's_order": {"agree": 3, "disagree": 0}, "mean_difference": 0.03, "mean_absolute_difference_as_percent_of_the_mean_size": 2.8, "mean_absolute_difference_in_changes_between_members_as_percent_of_their_mean_size": 16.3}, "r²SCAN-D4 against ωB97M-V": {"on_each_member's_sign": {"agree": 3, "disagree": 0}, "on_each_pair's_order": {"agree": 3, "disagree": 0}, "mean_difference": 0.153, "mean_absolute_difference_as_percent_of_the_mean_size": 4.4, "mean_absolute_difference_in_changes_between_members_as_percent_of_their_mean_size": 19.8}, "B2GP-PLYP-D3(BJ) against ωB97M-V": {"on_each_member's_sign": {"agree": 3, "disagree": 0}, "on_each_pair's_order": {"agree": 3, "disagree": 0}, "mean_difference": 0.187, "mean_absolute_difference_as_percent_of_the_mean_size": 5.1, "mean_absolute_difference_in_changes_between_members_as_percent_of_their_mean_size": 9.9}, "CCSD(T) against ωB97M-V": {"on_each_member's_sign": {"agree": 3, "disagree": 0}, "on_each_pair's_order": {"agree": 3, "disagree": 0}, "mean_difference": -0.02, "mean_absolute_difference_as_percent_of_the_mean_size": 3.1, "mean_absolute_difference_in_changes_between_members_as_percent_of_their_mean_size": 18.0}}}]}